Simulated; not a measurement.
{"formula": "K2UBr4F2", "space_group": "C2/m", "property": "refractive index and optical absorption", "method": {"name": "r²SCAN+U by independent particles, moved to HSE06's gap, without excitons, local fields, phonons or spin–orbit coupling", "program": "dft", "known_error": "We have no test on magnets, and in our tests on 54 other crystals with direct gaps over 1.2 eV, it missed the refractive index measured below the gap by 3% on average."}, "notes": ["In a magnet one shift for all transitions is crude, and those within an ion's own shell, which colour many such crystals, are missing. With uranium, spin–orbit coupling could lower the edge by anything from almost nothing to about 1.2 eV, and no value from this spectrum is corrected for that. If p, d or f levels of uranium form a band edge, spin–orbit coupling mixes them, which can brighten a weak or forbidden transition, though not one that parity forbids, and can shrink the spread between polarisations. r²SCAN+U misplaces the f levels of uranium, so the transitions from or to them are unreliable.", "Spin–orbit coupling, which is left out, splits a partly filled f shell, and may change the gap and this spectrum markedly.", "The onsets share the error of HSE06's gap. We have no test on such magnets, and in our tests on four magnetic dioxides of actinides HSE06 missed the measured gap by 0.3 eV on average.", "Coordinates of k are in the reciprocal axes of the conventional cell.", "The remaining notes are on the crystal's structure and ground state.", "The ground state's moments on uranium are the spins alone, without the orbital moments that spin–orbit coupling brings. The real moments on uranium, and their order, may be quite different, or they may vanish.", "In our tests on UO₂, CeO₂ and CeF₃, the gap in r²SCAN+U was about 1 to 3 eV too narrow (against the measured gaps in Chen and Kaltsoyannis, J. Phys. Chem. C 126, 11426, 2022; Lukens et al., Chemical Science, 2023; and Itoh et al., Journal of Luminescence, 2009).", "With spin–orbit coupling a gap in r²SCAN+U is usually too narrow, so it needn't be nearer the real one than the gap without.", "r²SCAN+U can choose the wrong magnetic order, or give one to a crystal that really has none."], "caution": "Some of these results are doubtful; see the notes after them.", "structure": {"cell": {"a": 11.964, "b": 7.999, "c": 5.643, "beta": 99.57}, "sites": [["K", "4i", 0.3258, 0, 0.678], ["U", "2a", 0, 0, 0], ["Br", "8j", 0.1111, 0.2606, 0.7855], ["F", "4i", 0.1362, 0, 0.2811]], "relaxed_in": "r²SCAN+U (U = 1 eV on uranium)", "starting_structure": "a calculated one from the Alexandria database"}, "values": {"refractive_index_at_long_wavelengths": 1.7, "electronic_permittivity": 2.89, "refractive_index_at_589_nm": 1.73, "refractive_index_at_589_nm_by_polarisation": {"at 44° from c": 1.65, "at 34° from a": 1.75, "along b": 1.78}, "birefringence_at_long_wavelengths": 0.111, "birefringence_at_589_nm": 0.125, "abbe_number": 35, "onset_of_direct_absorption_at_1_per_μm_eV": 4.71, "onset_above_band_gap_eV": 1.34, "onset_of_direct_absorption_at_10_per_μm_eV": 5.26, "direct_absorption_at_589_nm_per_μm": 0, "efficiency_of_an_ideal_solar_cell_0.5_μm_thick_by_direct_absorption_percent": 0.1}, "ground_state": {"method": "r²SCAN+U", "program": "dft", "energy_above_hull_meV_per_atom": 45, "magnetic_order": "ferromagnetic", "kind_of_order_is_decided_in_this_method": false}, "notes_on_the_results": {"notes": ["Every transition is moved up by 1.30 eV, which makes the least direct gap 3.40 eV, as in HSE06. The band gap in HSE06 is 3.37 eV, and without phonons nothing is absorbed between the two.", "The transition across r²SCAN+U's least direct gap, at the zone-boundary point k = (0, 0, 0.5), is forbidden or nearly so: its Kane energy 2|p|²/m is under 0.01 eV. The first transition at that point whose mean Kane energy is 1 eV or more lies 2.97 eV higher.", "Direct absorption that is under 1 per μm, but can still matter in a thick piece, begins at the least direct gap of 3.40 eV.", "Some polarisation reaches 1 per μm at 4.04 eV, but from 4.11 to 4.66 eV none does, and only at 5.06 eV do they all. The first polarisation lies along b and the last at 30° from c, 90° apart. In between, the strongest absorption falls back to 0.02 per μm, at 4.18 eV.", "Up to 10 eV, the mean ε₂, smoothed by 0.1 eV, has peaks of 0.91 at 5.5 eV, 2.4 at 7.4 eV and 4.7 at 9.7 eV.", "A weaker band lies below the main absorption, and the onset at 1 per μm may be either's.", "The remaining notes are on the crystal's structure and ground state.", "The magnetic order is undecided, since the lowest states are too close to rank with confidence.", "The gap depends on the order: in r²SCAN+U and on the same k-points, another state, with opposed spins and no net moment, has a gap that is 0.06 eV wider."]}, "run_times": {"this_property": ["HSE06 single point with band energies, 2 runs (9 atoms, 36 k-points, bands at 5 k-points, spin-polarised): 3.8 to 7.1 min each on 16 vCPUs (Intel Xeon).", "PBEsol+U single point, 2 runs (9 atoms, 9 k-points, spin-polarised): 9 to 52 s each on 4 vCPUs (Intel Xeon).", "PBEsol+U search for the lowest filling of the orbitals (9 atoms, 9 k-points, spin-polarised, light settings): 70 s on 4 vCPUs (Intel Xeon).", "r²SCAN+U single point with independent-particle optics, 2 runs (9 atoms, 180 k-points, spin-polarised): 51 s (1 k-point for the optics, 30 empty bands) and 9.7 min (60 empty bands, k·p interpolation between the k-points) on 16 vCPUs (Intel Xeon).", "Together these used 5.8 vCPU-hours."]}}